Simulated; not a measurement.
{"formula": "Fe3Co2Pt3", "space_group": "Immm", "property": "magnetic ground state among collinear orders", "method": {"name": "r²SCAN", "program": "dft", "known_error": "On metals of V to Ni other than oxides and halides in our tests, it told rightly whether a magnet has a net moment or is an antiferromagnet in 82 of 96, made strong magnets' net moments 14% too large on average, and gave moments to 13 of 22 that have no magnetic order. Its competing phases and elements may have used any of our builds. Put on one zero, their energies agreed within 0.13 meV per atom in nine of ten, but about one magnetic run in fifty ended in another state."}, "notes": ["The moments are spins alone, and a site's is that within a sphere whose radius is about 0.4 of its atom's shortest bond.", "A label such as Fe1 counts that element's sites, in the structure's order.", "The values with spin–orbit coupling rest on a further run, with no atom moved and the spins started along c. All the others leave it out.", "Moments that are too large can reverse the polarisation's sign, as they do in iron.", "r²SCAN puts the magnetic metals Cr, Fe and Co too low in energy beside many of their compounds, so one that has been made can seem unstable, most of all where that element is among its competing phases.", "In our tests r²SCAN made most magnetic metals' net moments too large, a few by over half. A weak moment can be several times too large, and even a large one may not be real."], "caution": "Some of these results are doubtful; see the notes after them.", "values": {"magnetic_order": "ferromagnetic", "kind_of_order_is_decided_in_this_method": true, "net_moment_μB_per_formula_unit": 14.11, "magnetisation_T": 1.57, "site_moments_μB": {"Fe1": 3.3, "Fe2": 3.16, "Co": 1.98, "Pt1": 0.39, "Pt2": 0.4}, "spin_polarisation_at_fermi_level_percent": -63, "with_spin_orbit": {"sizes_of_spin_moments_μB": {"Fe": {"from": 3.16, "to": 3.3}, "Co": 1.98, "Pt": 0.4}, "net_spin_moment_μB_per_formula_unit": 14.12}, "without_it_on_the_same_k_points": {"sizes_of_spin_moments_μB": {"Fe": {"from": 3.16, "to": 3.31}, "Co": 1.98, "Pt": 0.4}, "net_spin_moment_μB_per_formula_unit": 14.16}, "list_of_orders": [{"order": "parallel spins", "energy_meV_per_magnetic_atom": 0}, {"order": "spins opposed in none of the Co–Fe2 pairs at 2.52 Å, none at 2.56 Å, all of the Fe1–Fe2 pairs at 2.77 Å and all of the Co–Fe1 pairs at 3.75 Å", "energy_meV_per_magnetic_atom": 108}, {"order": "spins opposed in none of the Co–Fe2 pairs at 2.52 Å, half at 2.56 Å, half of the Fe1–Fe2 pairs at 2.77 Å and all of the Co–Fe1 pairs at 3.75 Å", "energy_meV_per_magnetic_atom": 147}, {"order": "spins opposed in all of the Co–Fe2 pairs at 2.52 Å, half at 2.56 Å, half of the Fe1–Fe2 pairs at 2.77 Å and all of the Co–Fe1 pairs at 3.75 Å", "energy_meV_per_magnetic_atom": 188}, {"order": "Co opposed to Fe (spins opposed in all of the Co–Fe2 pairs at 2.52 Å, all at 2.56 Å, none of the Fe1–Fe2 pairs at 2.77 Å and all of the Co–Fe1 pairs at 3.75 Å)", "energy_meV_per_magnetic_atom": 242}]}, "structure": {"cell": {"a": 3.686, "b": 3.806, "c": 14.979}, "sites": [["Fe", "2a", 0, 0, 0], ["Fe", "4j", 0.5, 0, 0.3637], ["Co", "4i", 0, 0, 0.2507], ["Pt", "2c", 0.5, 0.5, 0], ["Pt", "4j", 0.5, 0, 0.1301]], "relaxed_in": "r²SCAN", "starting_structure": "a calculated one from the Alexandria database"}, "ground_state": {"method": "r²SCAN", "program": "dft", "energy_above_hull_meV_per_atom": 70}, "notes_on_the_results": {"notes": ["By their coarse meshes of k-points, the list's energies can be several meV off.", "The polarisation is averaged over about 0.1 eV, and is negative since it favours the minority spin.", "This is the lowest state found from 24 collinear starts. The list's distances and energies, per Fe or Co atom, are from rougher runs with fewer k-points, on the structure relaxed from parallel spins. With the two compared states relaxed and with the full k-points, the best other state lies 87 meV per Fe or Co atom higher. The list leaves out further states, from +150 up."]}}